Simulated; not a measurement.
{"material": "amorphous SiO₂/largely crystalline HfO₂ with an oxide layer of 75% P and 25% Ba", "family": "dipole layers between amorphous silica and largely crystalline hafnia", "design": {"dopant": "P", "codopant": "Ba", "share": 25}, "added_cations_1e14_per_cm2": {"Ba": 1.81, "P": 5.44}, "method": "Learned potentials made this structure. NEP89 quenched the two films, and PET-MAD relaxed them, and then, with every mass set to 25 u, melted the middle of the stack at 5000 K, held it at 3200 K for 4.5 ps, cooled it to 1400 K in 9 ps and then to 100 K, and relaxed it. r²SCAN at 500 eV (PAW, Γ point, dipole correction) then relaxed it for up to 12 steps, towards 0.12 eV/Å. Atoms tagged 0 stayed where the potentials put them, and those tagged 2 moved as one body. The undoped stacks' and crystalline oxides' values were calculated beforehand in the DFT code, with the same PAW files. A threshold shift is the vacuum step of a blank, which is the same stack with a layer of HfO₂, less this stack's. In trials with P alone, no chain of bonds joined the silica to the hafnia in 3 of 16 cells. The shift of such a cell is that of two separate faces with the oxide between them, and not of a bonded gate stack.", "check_against_measurements": "This method missed its check: for six elements, differences between mean shifts were 0.32 V off, where 0.25 was allowed and predicting no change gives 0.44. That supports a large change's direction, and not its size. The other quantities are unchecked. No measured shift was compared for Ba. No measured shift was compared for P.", "limits": "There is no silicon channel, gate metal or fixed charge, and the layer was put at the interface by hand. The potentials have no explicit long-range electrostatics. PET-MAD's energies favour large dipoles more than r²SCAN's do, so it probably exaggerates differences between layers. The slab's free faces can set its gap. The melt's height is fixed by an assumed volume for each oxide, which the added thickness mostly repeats.", "note": "This is one small glass. Its step scatters from glass to glass by 0.6 to 1.2 V, depending on the layer, so only the mean of many is a prediction. A state's shares are as the DFT code divides it among the atoms, and another division would give other shares.", "zero_of_the_shifts": "The blank only adds HfO₂ to HfO₂, which should shift nothing, yet its vacuum step lies 0.26 ± 0.05 V from that of the stack with no layer, for an unknown cause. So the zero of these shifts is unsure by about that much, and those from the blank were mostly more negative than the measured ones.", "threshold_shift_of_all_cells_V": {"mean": -0.817, "standard_error": 0.097, "cells": 127, "mean_from_the_stack_with_no_layer": -0.553}, "r2SCAN": {"vacuum_step_hafnia_less_silica_eV": -1.019, "slab_gap_eV": 4.018, "highest_filled_state_shares": {"O": 0.96, "Si": 0.01, "Hf": 0.01, "P": 0.02, "Ba": 0.0}, "lowest_empty_state_shares": {"O": 0.39, "Si": 0.0, "Hf": 0.61, "P": 0.0, "Ba": 0.0}, "threshold_shift_V": -0.842, "largest_force_left_eV_per_angstrom": 0.102, "dopants": {"Ba": {"effective_coordination_number": 4.07, "oxygen_bond_angstrom": 2.629, "share_of_its_oxygens_on_Si": 0.3, "share_of_its_oxygens_on_Hf": 0.1}, "P": {"effective_coordination_number": 3.87, "oxygen_bond_angstrom": 1.535, "share_of_its_oxygens_on_Si": 0.05, "share_of_its_oxygens_on_Hf": 0.64}}, "Si_O_Si_bridges": 47, "oxygens_on_one_Si": 2, "O_O_bonds": 0}, "structure_from_the_learned_potentials": {"cell_angstrom": [10.5, 10.5, 30.0], "elements": "O O O O Si O Si O O O O O Si O O Si Si Si O Si Si O O O Si O Si O O Si O O O Si O O O O O Si Si O O Si O O O O O Si Si O O O O O O Si Si O Si O O O Si Si O O Si O O Si O Hf Hf O O O O O O O O O O O O Hf O O Hf Hf O O O Hf Hf O O Hf O Hf Hf O Hf Hf Hf Hf O O Hf O Hf O O O O O O O O O O Hf O O O O Hf Hf Hf Hf O O O O Hf O Hf O O Hf O O O P O O O P O O O O Ba O P O P O Ba O O O O O P P O", "tags": "0100111100100001010001101111000100100000111011001000101111110001101011012121122222111221122212221112111211211122221211112111212221121222222121111111111111111111111111111", "positions_angstrom": [[7.958, 3.794, 7.569], [6.062, 8.476, 9.982], [5.118, 6.359, 5.269], [9.864, 5.05, 6.018], [2.88, 9.734, 9.452], [0.809, 2.799, 9.737], [3.362, 4.486, 10.861], [6.214, 10.095, 11.989], [9.252, 0.925, 7.72], [0.346, 1.408, 5.587], [4.861, 4.117, 11.511], [6.62, 9.999, 7.583], [1.799, 3.466, 8.531], [5.679, 4.941, 7.358], [5.818, 0.955, 5.41], [0.206, 7.663, 12.028], [1.825, 1.175, 6.265], [5.937, 8.52, 11.613], [1.164, 7.209, 6.476], [4.845, 2.131, 5.96], [5.746, 4.946, 5.725], [6.528, 3.707, 9.623], [6.708, 2.241, 11.746], [1.703, 10.051, 6.27], [0.885, 1.331, 10.442], [4.558, 7.914, 12.255], [8.051, 6.374, 11.648], [7.437, 4.863, 11.889], [5.318, 7.782, 7.598], [0.31, 5.913, 7.05], [3.46, 8.271, 5.924], [2.342, 3.864, 11.874], [8.858, 8.914, 8.749], [5.643, 9.071, 8.532], [2.847, 8.809, 10.741], [2.117, 8.838, 8.349], [7.311, 4.863, 5.26], [4.976, 3.59, 5.209], [1.847, 2.175, 7.553], [2.095, 8.552, 6.75], [9.397, 7.491, 9.314], [10.361, 9.127, 12.631], [7.671, 0.519, 9.937], [9.296, 1.217, 6.091], [9.506, 6.556, 12.434], [3.166, 3.902, 9.313], [4.357, 10.012, 8.85], [9.771, 6.56, 8.075], [8.251, 6.628, 10.074], [6.4, 3.652, 8.042], [5.002, 7.804, 5.998], [8.697, 2.614, 5.515], [0.091, 7.72, 10.395], [8.28, 0.032, 5.541], [10.233, 0.301, 9.965], [8.608, 0.609, 12.417], [3.37, 6.126, 10.721], [8.947, 0.03, 9.031], [7.289, 0.743, 11.51], [1.737, 7.277, 12.432], [6.719, 10.214, 5.946], [3.318, 1.574, 5.687], [5.481, 2.404, 7.471], [0.705, 1.163, 12.113], [10.082, 0.199, 12.906], [8.514, 4.124, 6.072], [2.288, 0.654, 9.957], [6.064, 8.851, 5.321], [6.396, 3.745, 11.214], [7.083, 7.537, 12.219], [1.253, 4.799, 7.782], [3.124, 7.47, 11.572], [6.335, 2.422, 22.968], [9.223, 9.452, 20.689], [7.8, 2.419, 24.36], [6.478, 3.812, 16.787], [10.46, 2.27, 19.163], [1.082, 5.922, 22.971], [1.082, 9.426, 22.967], [1.085, 2.425, 22.977], [9.058, 9.435, 22.77], [3.846, 7.676, 24.727], [7.434, 6.405, 17.795], [10.075, 0.731, 21.225], [9.18, 4.702, 18.77], [6.652, 4.167, 24.79], [3.809, 9.436, 22.771], [1.2, 0.784, 18.621], [7.862, 0.185, 19.997], [3.844, 4.174, 24.737], [5.222, 7.67, 23.261], [7.805, 5.919, 24.359], [9.43, 2.574, 15.608], [1.407, 7.674, 24.78], [9.06, 2.423, 22.778], [5.216, 0.672, 23.26], [7.199, 4.358, 18.721], [7.718, 4.277, 20.715], [0.776, 6.136, 15.042], [10.466, 0.675, 23.262], [4.979, 0.824, 21.212], [6.195, 7.648, 19.111], [4.025, 9.624, 20.562], [6.658, 7.67, 24.786], [3.989, 5.668, 20.565], [7.153, 0.38, 18.147], [7.805, 9.423, 24.356], [3.732, 2.418, 20.735], [0.596, 5.987, 19.809], [2.574, 0.813, 20.184], [2.554, 5.922, 24.356], [6.332, 9.421, 22.971], [2.553, 2.423, 24.365], [9.092, 4.174, 24.734], [2.452, 8.549, 20.129], [1.4, 0.672, 24.789], [10.111, 0.408, 14.522], [0.131, 9.658, 19.138], [5.605, 5.65, 19.34], [7.576, 2.352, 18.892], [9.092, 0.671, 24.735], [10.271, 7.741, 21.144], [2.545, 4.11, 20.353], [9.183, 5.882, 20.625], [6.649, 0.672, 24.786], [5.479, 9.612, 19.104], [3.842, 0.675, 24.733], [1.404, 4.176, 24.791], [10.47, 7.675, 23.258], [8.928, 2.443, 20.571], [1.028, 7.77, 19.053], [10.468, 4.171, 23.266], [4.919, 7.658, 20.932], [9.059, 5.925, 22.774], [9.096, 7.676, 24.727], [3.812, 5.92, 22.774], [2.553, 9.426, 24.355], [3.809, 2.427, 22.779], [5.217, 4.168, 23.265], [10.247, 4.016, 21.112], [6.333, 5.918, 22.975], [0.847, 4.154, 19.058], [4.952, 4.053, 21.204], [7.863, 7.562, 20.296], [4.718, 7.481, 17.438], [1.655, 5.225, 15.835], [0.594, 0.929, 16.679], [4.594, 2.392, 18.827], [2.18, 8.0, 17.343], [5.768, 2.672, 16.055], [2.992, 6.216, 18.763], [3.16, 0.66, 17.552], [8.68, 0.427, 16.723], [7.524, 8.774, 17.76], [8.954, 5.0, 14.931], [0.984, 4.969, 17.212], [9.779, 1.151, 15.911], [4.154, 2.772, 16.424], [3.566, 2.108, 17.722], [3.094, 5.954, 16.233], [3.182, 2.428, 13.615], [2.234, 2.792, 18.086], [5.785, 2.767, 14.574], [8.454, 7.424, 15.735], [9.71, 7.504, 17.952], [2.038, 3.95, 15.153], [3.314, 6.965, 17.427], [8.381, 7.541, 17.213], [6.084, 1.305, 16.674]]}, "structure_after_r2SCAN": {"cell_angstrom": [10.5, 10.5, 30.0], "elements": "O O O O Si O Si O O O O O Si O O Si Si Si O Si Si O O O Si O Si O O Si O O O Si O O O O O Si Si O O Si O O O O O Si Si O O O O O O Si Si O Si O O O Si Si O O Si O O Si O Hf Hf O O O O O O O O O O O O Hf O O Hf Hf O O O Hf Hf O O Hf O Hf Hf O Hf Hf Hf Hf O O Hf O Hf O O O O O O O O O O Hf O O O O Hf Hf Hf Hf O O O O Hf O Hf O O Hf O O O P O O O P O O O O Ba O P O P O Ba O O O O O P P O", "tags": "0100111100100001010001101111000100100000111011001000101111110001101011012121122222111221122212221112111211211122221211112111212221121222222121111111111111111111111111111", "positions_angstrom": [[7.958, 3.794, 7.569], [6.074, 8.481, 9.979], [5.118, 6.359, 5.269], [9.864, 5.05, 6.018], [2.885, 9.735, 9.449], [0.804, 2.807, 9.718], [3.378, 4.477, 10.842], [6.25, 10.094, 11.988], [9.252, 0.925, 7.72], [0.346, 1.408, 5.587], [4.871, 4.087, 11.504], [6.62, 9.999, 7.583], [1.799, 3.466, 8.531], [5.679, 4.941, 7.358], [5.818, 0.955, 5.41], [0.239, 7.664, 11.989], [1.825, 1.175, 6.265], [5.964, 8.521, 11.612], [1.164, 7.209, 6.476], [4.845, 2.131, 5.96], [5.746, 4.946, 5.725], [6.526, 3.71, 9.616], [6.724, 2.224, 11.709], [1.703, 10.051, 6.27], [0.909, 1.337, 10.413], [4.582, 7.916, 12.239], [8.068, 6.369, 11.645], [7.446, 4.867, 11.858], [5.318, 7.782, 7.598], [0.31, 5.913, 7.05], [3.46, 8.271, 5.924], [2.361, 3.836, 11.842], [8.858, 8.914, 8.749], [5.643, 9.071, 8.532], [2.872, 8.813, 10.736], [2.117, 8.838, 8.349], [7.311, 4.863, 5.26], [4.976, 3.59, 5.209], [1.847, 2.175, 7.553], [2.095, 8.552, 6.75], [9.399, 7.493, 9.309], [10.413, 9.134, 12.573], [7.704, 0.51, 9.939], [9.296, 1.217, 6.091], [9.537, 6.563, 12.411], [3.177, 3.896, 9.292], [4.357, 10.012, 8.85], [9.771, 6.56, 8.075], [8.258, 6.637, 10.074], [6.4, 3.652, 8.042], [5.002, 7.804, 5.998], [8.697, 2.614, 5.515], [0.111, 7.716, 10.361], [8.28, 0.032, 5.541], [10.278, 0.286, 9.928], [8.657, 0.609, 12.41], [3.414, 6.116, 10.697], [8.969, 0.024, 9.03], [7.331, 0.738, 11.512], [1.76, 7.253, 12.371], [6.719, 10.214, 5.946], [3.318, 1.574, 5.687], [5.481, 2.404, 7.471], [0.742, 1.178, 12.061], [10.151, 0.205, 12.854], [8.514, 4.124, 6.072], [2.314, 0.669, 9.924], [6.064, 8.851, 5.321], [6.416, 3.738, 11.211], [7.114, 7.543, 12.215], [1.253, 4.799, 7.782], [3.156, 7.459, 11.549], [6.814, 2.609, 22.714], [9.7, 9.666, 20.432], [8.279, 2.607, 24.107], [6.939, 4.028, 16.544], [10.901, 2.446, 18.908], [1.561, 6.11, 22.717], [1.561, 9.614, 22.714], [1.564, 2.613, 22.724], [9.537, 9.623, 22.516], [4.325, 7.863, 24.473], [7.878, 6.639, 17.503], [10.587, 0.913, 20.972], [9.622, 4.926, 18.504], [7.131, 4.355, 24.536], [4.288, 9.624, 22.517], [1.655, 0.966, 18.367], [8.336, 0.458, 19.828], [4.323, 4.361, 24.484], [5.701, 7.858, 23.007], [8.284, 6.106, 24.106], [9.831, 2.706, 15.387], [1.886, 7.862, 24.526], [9.539, 2.61, 22.524], [5.695, 0.86, 23.006], [7.652, 4.568, 18.499], [8.194, 4.486, 20.478], [1.188, 6.339, 14.88], [10.945, 0.862, 23.009], [5.445, 1.015, 20.961], [6.651, 7.849, 18.868], [4.467, 9.814, 20.336], [7.136, 7.857, 24.532], [4.46, 5.858, 20.316], [7.517, 0.621, 18.0], [8.284, 9.611, 24.103], [4.207, 2.607, 20.491], [1.068, 6.167, 19.607], [3.049, 1.002, 19.916], [3.033, 6.11, 24.103], [6.811, 9.609, 22.717], [3.032, 2.611, 24.111], [9.571, 4.361, 24.48], [2.893, 8.747, 19.918], [1.88, 0.86, 24.535], [10.279, 0.414, 14.454], [0.601, 9.848, 18.889], [6.062, 5.853, 19.083], [7.99, 2.572, 18.687], [9.57, 0.859, 24.481], [10.734, 7.951, 20.886], [3.023, 4.302, 20.111], [9.639, 6.087, 20.378], [7.128, 0.86, 24.532], [5.936, 9.826, 18.884], [4.322, 0.862, 24.48], [1.883, 4.364, 24.538], [10.948, 7.862, 23.004], [9.374, 2.602, 20.328], [1.49, 7.941, 18.826], [10.947, 4.359, 23.012], [5.375, 7.85, 20.678], [9.538, 6.112, 22.52], [9.576, 7.864, 24.473], [4.291, 6.107, 22.52], [3.032, 9.614, 24.101], [4.288, 2.614, 22.525], [5.696, 4.356, 23.011], [10.717, 4.182, 20.849], [6.812, 6.105, 22.721], [1.307, 4.33, 18.864], [5.427, 4.238, 20.941], [8.303, 7.729, 20.065], [5.174, 7.711, 17.2], [2.098, 5.447, 15.652], [1.042, 1.11, 16.418], [5.068, 2.545, 18.579], [2.643, 8.252, 17.121], [6.22, 2.891, 15.81], [3.448, 6.455, 18.532], [3.607, 0.862, 17.264], [9.131, 0.664, 16.72], [7.999, 9.01, 17.607], [9.377, 5.19, 14.957], [1.452, 5.2, 17.04], [10.158, 1.299, 15.771], [4.613, 2.993, 16.206], [4.02, 2.301, 17.482], [3.533, 6.198, 16.006], [3.459, 2.479, 13.544], [2.702, 2.991, 17.864], [6.189, 2.999, 14.335], [8.958, 7.762, 15.532], [10.153, 7.69, 17.779], [2.488, 4.17, 14.991], [3.767, 7.208, 17.195], [8.844, 7.801, 17.006], [6.567, 1.527, 16.413]]}, "run_times": ["melt and quench of 2 cells with the learned potential PET-MAD, 64 runs (169 atoms): 2,009 to 7,471 s each on 4 vCPUs (AMD EPYC, Intel Xeon).", "r²SCAN relaxation, 128 runs (169 atoms): 152 to 1,384 s each on 16 vCPUs (AMD EPYC, Intel Xeon).", "HSE06 single point, 4 runs (169 atoms): 619 to 763 s each on 16 vCPUs (AMD EPYC)."]}